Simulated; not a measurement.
{"formula": "Ba14SrMg", "space_group": "Amm2", "property": "Bader charges", "method": {"name": "r²SCAN, with Bader's analysis of the density", "program": "our DFT code", "known_error": "In our tests on over 100 crystals, our DFT code's and VASP's mean charges of an element differed by 0.01 e in the median, and by about 0.3 e at most, in perchlorates, where our DFT code's match a calculation with all the electrons."}, "notes": ["Sites are numbered by element in the order of the structure's list, and are given only where an element's atoms differ by 0.05 e or more.", "A Bader charge is not an oxidation state: in a salt it's usually smaller, and in an alloy it also counts how the atoms share the space.", "Our own script averages the atoms' charges, and gives any maximum of the density on a bond between two like atoms of a non-metal or metalloid to those atoms."], "caution": "Some of these results are doubtful; see the notes after them.", "structure": {"cell": {"a": 14.127, "b": 9.656, "c": 14.632}, "sites": [["Ba", "2a", 0, 0, 0], ["Ba", "2a", 0, 0, 0.4991], ["Ba", "4c", 0.2453, 0, 0.2317], ["Ba", "4c", 0.2562, 0, 0.7396], ["Ba", "4d", 0, 0.2449, 0.7493], ["Ba", "4e", 0.5, 0.2453, 0.282], ["Ba", "8f", 0.2672, 0.2376, 0.4899], ["Sr", "2b", 0.5, 0, 0.0352], ["Mg", "2b", 0.5, 0, 0.548]], "relaxed_in": "r²SCAN", "starting_structure": "a calculated one from the Alexandria database"}, "values": {"mean_charges_e": null}, "ground_state": {"method": "r²SCAN", "program": "our DFT code", "energy_above_hull_meV_per_atom": 11, "magnetic_order": "ferromagnetic", "kind_of_order_is_decided_in_this_method": false}, "notes_on_the_results": {"notes": ["A run for this analysis departs from the ground state's: a moment differs by 0.20 μB. So one of the two isn't converged, or they are in different states. For that reason its figures, which follow, don't count as the crystal's values.", "Bader charges, in e, as each element's mean: Ba +0.13, Sr −0.46 and Mg −1.41.", "The density has maxima away from the nuclei, whose 0.02 electrons per formula unit belong to no atom.", "Where an element's atoms differ, their charges by site are: Ba1 +0.24, Ba2 +0.07, Ba3 −0.01, Ba4 −0.05, Ba5 −0.15, Ba6 +0.42 and Ba7 +0.29.", "The atoms' regions have mean volumes, in Å³, of: Ba 61.0, Sr 69.5 and Mg 74.2.", "The remaining notes are on the crystal's structure and ground state.", "The crystal's relaxation moved far from the starting structure.", "The magnetic order is undecided, since no order with opposed spins was tried. DFT often gives a metal weak moments that the real one lacks, so this one's may not be real."]}, "run_times": {"this_property": ["Our DFT code, r²SCAN single point with Bader charges, 2 runs (16 atoms, 240 k-points, spin-polarised): 16 to 35 min each on 32 vCPUs (AMD EPYC)."]}}